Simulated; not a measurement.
{"formula": "Mn3Al2Si3O12", "space_group": "Ia-3d", "property": "magnetic ordering temperature, exchange couplings and magnons", "method": {"name": "r²SCAN+U (U = 1.7 eV on Mn) fit to collinear orders' energies, with a classical Monte Carlo", "program": "The DFT code and UppASD 6.0.2", "known_error": "On oxides and fluorides with a U it was mostly too low, and came within a quarter of the measured ordering temperature for 7 of 9 in our first test but only 1 of 11 in a second, where it gave 0.1 to 2 times the measured one, and it was far too high for a ferromagnetic iodide."}, "notes": ["These values belong to the calculated collinear order, which may well not be the real one, and another order would have others.", "The couplings are from the energies of collinear orders, with the relaxed crystal held. 11 runs were made, in cells of up to 160 atoms. The k-meshes have 8 to 27 points.", "The model leaves out anisotropy, which can hold a collinear order against a small gain.", "The Curie–Weiss temperature is much rougher than an ordering temperature, and can have the wrong sign where couplings compete.", "A coupling's neighbours are the number of such pairs that an atom of its first site has, on average.", "With the same couplings, quantum spins S would have mean-field and Curie–Weiss temperatures (S + 1)/S times as large as these classical ones.", "With a U the couplings and magnons may still be too strong. Classical spins order too low, which can hide that in the temperature.", "The remaining notes are on the crystal's structure and ground state.", "In our tests on oxides of divalent Mn or Ni, the gap in r²SCAN with a U was mostly too narrow, by up to 1.8 eV.", "r²SCAN+U can choose the wrong magnetic order, or give one to a crystal that really has none."], "caution": "Some of these results are doubtful; see the notes after them.", "values": {"neel_temperature_K": null, "mean_field_temperature_K": null, "curie_weiss_temperature_K": -17, "model_keeps_the_order": false, "magnon_bandwidth_meV": null, "mean_spins_with_what_they_induce_μB": {"Mn": 5.0}, "chief_couplings": [{"pair": "Mn–Mn", "distance_Å": 3.56, "neighbours": 4, "spins": "67% opposed", "J_meV": -0.75}, {"pair": "Mn–Mn", "distance_Å": 5.44, "neighbours": 8, "spins": "33% opposed", "J_meV": -0.01}, {"pair": "Mn–Mn", "distance_Å": 5.81, "neighbours": 2, "spins": "67% opposed", "J_meV": 0.06}, {"pair": "Mn–Mn", "distance_Å": 6.5, "neighbours": 4, "spins": "opposed", "J_meV": -0.3}, {"pair": "Mn–Mn", "distance_Å": 6.5, "neighbours": 4, "spins": "33% opposed", "J_meV": 0.01}, {"pair": "Mn–Mn", "distance_Å": 6.81, "neighbours": 4, "spins": "67% opposed", "J_meV": -0.07}]}, "structure": {"cell": {"a": 11.623}, "sites": [["Mn", "24c", 0.125, 0, 0.25], ["Al", "16a", 0, 0, 0], ["Si", "24d", 0.375, 0, 0.25], ["O", "96h", 0.0352, 0.0475, 0.6522]], "relaxed_in": "r²SCAN+U (U = 1.7 eV on Mn)", "starting_structure": "a measured one from the Crystallography Open Database"}, "ground_state": {"method": "r²SCAN+U", "program": "dft", "energy_above_hull_meV_per_atom": 0, "magnetic_order": "antiferromagnetic", "kind_of_order_is_decided_in_this_method": false}, "notes_on_the_results": {"notes": ["They are fitted to E = −Σ J e·e over pairs of unit vectors, so a positive J favours parallel spins. There are 6 couplings, out to 6.8 Å, which take in those of longer bonds. The fit misses the energies by 0.00 meV per spin, where those energies span 3.3 meV per spin.", "All of one atom's couplings add up to: Mn +2.22 meV. In such a sum each counts as positive where it favours this order. In the model, parallel spins lie 3.3 meV per spin above this order, with the structure held.", "Cooled in UppASD, the model ends in a spiral or canted state, 0.23 meV per spin below this order. That gain is 17.2% of the cooled state's energy. In that state the Mn–Mn pairs at 3.56 Å that are parallel in this order have a mean cosine of −0.50, and the Mn–Mn pairs at 3.56 Å that are opposed in this order have a mean cosine of −0.50.", "In a classical Monte Carlo (UppASD) the cooled state orders at 6.2 K, against 10 K in mean field. Since that state isn't the collinear order that was calculated, neither of its temperatures is given as a value.", "The remaining notes are on the crystal's structure and ground state.", "The magnetic order is undecided, since the lowest states are too close to rank with confidence.", "The gap depends on the order: in r²SCAN+U and on the same k-points, another state, with a net moment of 5.0 μB per formula unit, has a gap that is 0.10 eV narrower."]}, "run_times": {"this_property": ["r²SCAN+U single point, 11 runs (spin-polarised): from 17 s (80 atoms, 3×3×3 k-mesh) to 44 s (160 atoms, 8 k-points) on 16 vCPUs (AMD EPYC), summing to 5.8 min.", "UppASD, classical Heisenberg Monte Carlo temperature scan with the model's ground state (12 spins and 156 couplings per cell, supercells of some thousands of spins): 30 s on 16 vCPUs (AMD EPYC).", "Together these used 1.7 vCPU-hours."]}}